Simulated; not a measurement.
{"formula": "KNiScS3", "space_group": "P2_1/m", "property": "band gap", "method": {"name": "HSE06, without phonons or spin–orbit coupling", "program": "dft", "known_error": "In our tests on 44 magnetic insulators of 3d metals, HSE06 missed the measured gap, mostly an edge of absorption, by 0.7 eV on average, and was usually too wide."}, "notes": ["Whether the gap is direct is judged in the zone of the magnetic cell, which is 4 times as large as the crystal's primitive cell and folds its bands.", "HSE06 can open a false gap in a magnetic chalcogenide, pnictide or intermetallic compound of V, Cr, Fe, Co or Ni that is really a metal, or make a real gap far too wide: in one of our tests three times the measured one.", "The remaining notes are on the crystal's structure and ground state.", "r²SCAN's large moments can open a gap in a chalcogenide or pnictide of Fe, Co or Ni that is really a metal, as FeSe is, though a real gap may also be over twice as wide.", "r²SCAN can choose the wrong magnetic order, or give one to a crystal that really has none."], "caution": "The crystal's structure or ground state is in some doubt; see the notes after the results.", "values": {"band_gap_eV": 1.39, "gap_type": "indirect", "least_direct_gap_eV": 1.45}, "structure": {"cell": {"a": 8.522, "b": 3.763, "c": 9.05, "beta": 109.16}, "sites": [["K", "2e", 0.2016, 0.25, 0.2306], ["Ni", "2e", 0.0795, 0.25, 0.5964], ["Sc", "2e", 0.6654, 0.25, 0.1383], ["S", "2e", 0.124, 0.25, 0.8552], ["S", "2e", 0.5357, 0.25, 0.8439], ["S", "2e", 0.806, 0.25, 0.457]], "relaxed_in": "r²SCAN", "starting_structure": "a calculated one from the Alexandria database"}, "ground_state": {"method": "r²SCAN", "program": "dft", "energy_above_hull_meV_per_atom": 51, "band_gap_eV": 0.11, "magnetic_order": "antiferromagnetic"}, "notes_on_the_results": {"notes": ["The remaining notes are on the crystal's structure and ground state.", "In its magnetic order, a distortion shifts atoms by up to 0.05 Å, which is averaged out in the structure that is given."]}, "run_times": {"this_property": ["HSE06 single point with band energies (48 atoms, 6 k-points, bands at 9 k-points, spin-polarised): 6.4 min on 32 vCPUs (Intel Xeon)."]}}